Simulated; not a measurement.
{"material": "amorphous Zn₆₂Ga₃₈ oxide", "nominal_atomic_percent": {"Ga": 17.35, "O": 54.34, "Zn": 28.31}, "how_its_cells_were_made": "The learned potential PET-MAD-S 1.6 cooled 6 melts of about 102 atoms (starting temperature 2700 to 3200 K) at 59 to 71 K/ps, with its pressure corrected to DFT's, to 45% of their starting temperature, and then to 300 K in a few ps. VASP, in r²SCAN+rVV10 without spin, then relaxed each glass's atoms and volume at 0 K. Springs kept the hot anions from pairing. So fast a quench leaves more disorder than a real glass has, and the composition may really crystallise or unmix.", "cell": "Number 1 of 6. One cell's values scatter about the glass's.", "atoms_in_the_cell": {"Ga": 18, "O": 56, "Zn": 29}, "structure": {"method": "A learned potential's quench, last relaxed in r²SCAN+rVV10 by our DFT code.", "cubic_cell_side_angstrom": 10.882, "positions_angstrom": {"Ga": [[1.59, 5.56, 9.41], [3.27, 4.61, 5.1], [3.61, 2.71, 2.98], [0.12, 1.89, 1.56], [9.98, 7.44, 6.64], [6.2, 3.57, 4.84], [10.73, 9.84, 1.32], [10.65, 1.1, 6.62], [7.68, 9.33, 0.02], [1.8, 7.76, 1.67], [6.64, 3.91, 9.36], [5.16, 8.37, 6.1], [6.07, 5.37, 7.03], [5.45, 0.48, 1.51], [4.85, 8.61, 0.44], [0.8, 4.32, 6.63], [2.11, 7.38, 6.69], [2.45, 1.5, 5.2]], "O": [[3.13, 7.76, 0.35], [9.02, 10.32, 0.91], [10.77, 0.61, 8.38], [6.06, 4.47, 0.1], [7.03, 1.4, 1.15], [3.07, 4.46, 3.27], [9.65, 8.18, 8.29], [6.34, 9.57, 1.31], [5.15, 3.83, 8.11], [4.41, 2.33, 1.39], [7.43, 4.97, 5.64], [8.82, 4.83, 1.22], [10.53, 9.51, 3.11], [5.79, 8.76, 9.7], [2.07, 3.24, 5.65], [7.88, 2.64, 9.03], [5.72, 7.78, 4.47], [1.17, 0.24, 5.75], [4.67, 2.51, 4.44], [3.35, 8.68, 6.32], [4.03, 10.44, 0.67], [8.19, 7.0, 2.86], [8.14, 7.56, 10.64], [9.69, 1.82, 2.81], [2.09, 5.75, 5.9], [0.5, 8.44, 0.31], [1.6, 4.14, 8.25], [2.36, 1.39, 3.36], [5.73, 7.15, 7.32], [2.31, 8.98, 2.94], [4.98, 4.88, 5.57], [4.93, 10.84, 3.24], [7.67, 10.16, 3.81], [8.62, 8.0, 5.51], [10.22, 2.91, 6.46], [7.24, 5.43, 8.52], [6.64, 2.15, 6.03], [0.84, 6.43, 2.36], [2.64, 2.05, 9.8], [5.55, 6.98, 1.14], [6.99, 3.68, 3.2], [10.32, 5.63, 6.72], [1.93, 7.14, 8.52], [10.13, 2.17, 10.78], [3.07, 4.87, 10.36], [0.64, 8.27, 6.0], [8.94, 0.32, 6.61], [10.86, 5.65, 10.18], [1.18, 3.36, 1.52], [10.2, 4.62, 3.82], [6.05, 10.0, 6.45], [3.77, 0.87, 6.33], [2.34, 10.26, 8.99], [7.91, 10.47, 9.42], [1.03, 0.35, 0.99], [5.33, 0.99, 8.96]], "Zn": [[3.36, 3.5, 8.71], [9.85, 6.1, 2.44], [8.17, 2.05, 7.24], [8.37, 1.3, 10.4], [7.89, 9.88, 5.72], [10.0, 4.07, 10.75], [7.29, 6.65, 4.58], [4.46, 5.74, 0.33], [2.02, 8.61, 9.79], [8.33, 0.51, 2.51], [9.49, 10.07, 8.33], [5.38, 0.64, 5.02], [2.81, 10.69, 2.27], [1.13, 4.62, 3.02], [6.03, 9.16, 3.23], [1.05, 9.29, 4.42], [2.64, 10.33, 7.13], [3.75, 0.44, 9.82], [6.17, 10.25, 8.45], [8.87, 3.57, 2.8], [5.15, 1.94, 7.35], [6.28, 3.22, 1.5], [7.36, 6.22, 1.12], [9.28, 4.49, 5.52], [0.98, 1.06, 9.81], [2.75, 3.16, 0.46], [8.94, 8.64, 3.56], [9.98, 7.32, 10.01], [6.81, 7.23, 9.06]]}}, "density": {"method": "The volume that VASP's r²SCAN+rVV10 gave after the learned potential's quench.", "known_error": "It was 4% from the measured density (root mean square) in 45 oxide glasses and dense films.", "g_per_cm3": 5.21}, "thermal_conductivity": {"method": "Calculated by the harmonic theory of Allen and Feldman, in r²SCAN+rVV10 without spin, by our plane-wave PAW DFT code. That relaxed the cell's atoms again at its volume, to 0.003 eV/Å, and found its force constants by perturbation theory, at 500 eV and Γ. They were interpolated to 4×4×4 wavevectors, with the long-ranged forces of the Born charges. A mode's diffusivity sums its couplings to the others by the heat flux, and we gave that sum's delta function a Gaussian's standard deviation of 0.96 meV, which is four spacings of the lower half of the modes. The modes have Bose–Einstein statistics, and the structure is frozen at every temperature. Anharmonicity, the long free paths of sound waves, any electrons' heat and a film's interfaces are left out.", "known_error": "It usually reads low, and it failed its check on films. For about 55 bulk oxide glasses at room temperature, it gave a median 0.8 of the measured value, and 0.65 to 1.1 for eight in ten. About a quarter of those were measured as diffusivities, which we multiplied by our own heat capacities. For 19 oxide and nitride films the median was 0.8 too, but that range was 0.5 to 1.6, and it predicted the changes between one laboratory's films no better than assuming none. In–Zn and In–Ga–Zn oxides read 0.45 to 0.75, and no oxide of Hf or Zr could be checked. Other temperatures are nearly unchecked, and the cold values can be much lower still, as Si₃N₄'s was at 100 K.", "at_300_k_w_per_m_k": 0.734, "along_x_y_and_z_at_300_k_w_per_m_k": [0.731, 0.779, 0.692], "by_temperature_w_per_m_k": {"100 K": 0.452, "150 K": 0.569, "200 K": 0.646, "250 K": 0.698, "300 K": 0.734, "400 K": 0.778, "500 K": 0.803, "600 K": 0.817}}, "dielectric_response": {"method": "Perturbation theory in r²SCAN+rVV10 by our DFT code, on a shifted 2×2×2 mesh, with the ions' part from the harmonic modes at Γ. One soft mode can dominate that part in a cell.", "known_error": "These weren't themselves checked against measurements. In 356 oxide cells both constants were a median 2% above those of a method in VASP, whose static constant erred by about 25% against measured oxides. That one was 1.6 to 1.8 times too high for five of nine films with much La or Zr, and only 0.4 to 0.6 of the four highest measured constants, those of Nb₂O₅, SrTa₂O₆, LaLuO₃ and a bismuth borate.", "electronic_dielectric_constant": 3.77, "static_dielectric_constant": 13.8, "mean_born_charges_e": {"Ga": 2.82, "O": -1.98, "Zn": 2.07}}, "run_times": ["r²SCAN+rVV10 relaxation, perturbation theory with a field and Allen–Feldman sums in our DFT code (103 atoms): 631 s on 16 vCPUs (AMD EPYC)."]}